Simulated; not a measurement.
{"formula": "Tl2SnGeBr6", "space_group": "P2_1/c", "property": "orbital make-up of the electronic states", "method": {"name": "r²SCAN+rVV10, with Löwdin's projections of the states", "program": "our DFT code", "known_error": "In our tests on 61 crystals, our DFT code and VASP agreed within 0.05 eV on a centre and 1 point on a share nine times in ten, but another choice of orbitals often changes a share by 10 to 60% of itself, and typically moves a centre by 0.1 eV, or by 0.3 for an early metal's d and 0.7 for a metal's p."}, "notes": ["Our DFT code projects the states on free atoms' orbitals, made orthogonal by Löwdin's method, and our own script averages over energy, so counts and shares are approximate.", "A shell's centre is the mean energy of the middle 80% of its filled states, over all its element's atoms, and its marks are the means around their 10% and 90% points. Its count includes its share of the bonds, so a formally empty shell has one too.", "Energies are from the valence-band top, and states are counted down to −17 eV. A shell may have gaps between its marks, so its centre is a mean and needn't be a level. Weight in a distant band can pull a mark far out, and the centre too.", "The shares of the highest filled and the lowest empty state are means over any states that are degenerate with them. Those within 0.3 eV can differ, since a flatter band nearby can outweigh that state.", "The rest of the states lies in shells that aren't named, such as most elements' outer s, or in no orbital, as between the atoms.", "These states are calculated without spin–orbit coupling, which would split Br 4p, Sn 5p and Tl 6p.", "The remaining notes are on the crystal's structure and ground state.", "Without spin–orbit coupling, the gap in r²SCAN+rVV10 of a halide of Tl or Pb is typically about 10% too narrow.", "With spin–orbit coupling a gap in r²SCAN+rVV10 is usually too narrow, so it needn't be nearer the real one than the gap without."], "values": {"filled_shells": {"Tl 6s": {"electrons_per_atom": 2.0, "centre_eV": -4.83, "lower_mark_eV": -6.0, "upper_mark_eV": -2.0}, "Tl 6p": {"electrons_per_atom": 0.8, "centre_eV": null, "lower_mark_eV": null, "upper_mark_eV": -2.6}, "Sn 5s": {"electrons_per_atom": 1.9, "centre_eV": -5.91, "lower_mark_eV": -8.6, "upper_mark_eV": -1.1}, "Sn 5p": {"electrons_per_atom": 1.5, "centre_eV": null, "lower_mark_eV": null, "upper_mark_eV": -2.7}, "Ge 4s": {"electrons_per_atom": 1.9, "centre_eV": -7.27, "lower_mark_eV": -10.1, "upper_mark_eV": -1.5}, "Ge 4p": {"electrons_per_atom": 1.7, "centre_eV": null, "lower_mark_eV": null, "upper_mark_eV": -2.6}, "Br 4p": {"electrons_per_atom": 5.3, "centre_eV": -3.2, "lower_mark_eV": -5.3, "upper_mark_eV": -1.9}}, "shares_within_0.3_eV_of_the_valence_band_top_percent": {"Br 4p": 58, "Sn 5s": 20, "Ge 4s": 14, "Ge 4p": 3, "Sn 5p": 3, "Tl 6p": 1, "the rest": 1}, "shares_within_0.3_eV_of_the_conduction_band_bottom_percent": {"Sn 5p": 38, "Ge 4p": 38, "Br 4p": 8, "Tl 6p": 5, "the rest": 11}, "shares_of_the_highest_filled_state_percent": {"Br 4p": 62, "Sn 5s": 21, "Ge 4s": 16, "the rest": 1}, "shares_of_the_lowest_empty_state_percent": {"Sn 5p": 42, "Ge 4p": 40, "Br 4p": 7, "Tl 6p": 1, "the rest": 10}}, "structure": {"cell": {"a": 7.223, "b": 8.115, "c": 13.132, "beta": 123.39}, "sites": [["Tl", "4e", 0.2947, 0.0939, 0.7517], ["Sn", "2a", 0, 0, 0], ["Ge", "2d", 0.5, 0, 0.5], ["Br", "4e", 0.1509, 0.0201, 0.2571], ["Br", "4e", 0.2271, 0.6801, 0.0482], ["Br", "4e", 0.3833, 0.1967, 0.0495]], "relaxed_in": "r²SCAN+rVV10", "starting_structure": "a calculated one from the Alexandria database"}, "ground_state": {"method": "r²SCAN+rVV10", "program": "our DFT code", "energy_above_hull_meV_per_atom": 26, "magnetic_order": "none"}, "notes_on_the_results": {"notes": ["Part of Tl 6p lies far down, among the s bands, which pull its lower mark down to −15.7 eV, and can pull its centre too, which comes out at −5.62 eV, so neither is given as a value.", "Part of Sn 5p lies far down, among the s bands, which pull its lower mark down to −15.3 eV, and can pull its centre too, which comes out at −5.41 eV, so neither is given as a value.", "Part of Ge 4p lies far down, among the s bands, which pull its lower mark down to −14.9 eV, and can pull its centre too, which comes out at −5.46 eV, so neither is given as a value."]}, "run_times": {"this_property": ["Our DFT code, r²SCAN+rVV10 single point with density of states (20 atoms, 36 k-points, 280-point k-mesh for the density of states): 76 s on 16 vCPUs (Intel Xeon)."]}}